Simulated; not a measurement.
{"formula": "CaSn2P2", "space_group": "P6_3/mmc", "property": "phonon spectrum", "method": {"name": "harmonic phonons by finite displacements in r²SCAN+rVV10", "program": "Our DFT code for the forces and phonopy 4.13 for the interpolation, with our own scripts for the force constants and sums", "known_error": "In our tests of r²SCAN, 11 of 136 crystals with a measured structure had an imaginary mode, and in 7 crystals whose lowest mode was at 20i to 73i cm⁻¹, VASP's lay within 9 cm⁻¹ of it."}, "notes": ["The force constants are from frozen waves at 4 distinct wavevectors, on a superlattice that is at least 7 Å across.", "The LO–TO splitting is from Born charges and ε∞ found by perturbation theory in our DFT code with r²SCAN.", "The zone's boundary is listed only where a wave doubles the cell.", "The dispersion's lines are in the reciprocal axes of the conventional cell, and run from Γ up to the wave that doubles the primitive cell. A point with * is interpolated, which is least sure for the lowest branches, and can make a real mode imaginary. At ζ = 0 the longitudinal modes have their shift for that direction. On a superlattice under 10 Å across, a low mode with * can be off by half or more, as one was in our test of HfVGe. A mode with * that lies below the lowest calculated one may be the interpolation's own error.", "A negative frequency is an imaginary one.", "The values leave out spin–orbit coupling."], "caution": "Some of these results are doubtful; see the notes after them.", "values": {"has_imaginary_modes": true, "most_imaginary_frequency_cm-1": -13, "most_imaginary_at": "Γ", "highest_frequency_cm-1": 333, "optical_frequencies_at_gamma_cm-1": [-13, -13, 26, 54, 54, 55, 55, 82, 87, 138, 138, 138, 138, 223, 226, 252, 252, 253, 253, 258, 258, 258, 258, 304, 319, 319, 333], "frequencies_at_zone_boundary_cm-1": {"A": [-10, -10, -10, -10, 18, 18, 54, 54, 54, 54, 85, 85, 138, 138, 138, 138, 225, 225, 253, 253, 253, 253, 258, 258, 258, 258, 319, 319, 333, 333], "M": [63, 64, 65, 68, 73, 74, 83, 89, 90, 94, 96, 102, 153, 153, 160, 161, 213, 214, 250, 251, 258, 260, 260, 261, 275, 277, 298, 303, 303, 307], "L": [64, 64, 65, 65, 73, 73, 86, 86, 91, 91, 100, 100, 153, 153, 161, 161, 213, 213, 250, 250, 259, 259, 260, 260, 276, 276, 300, 300, 306, 306]}, "dispersion_cm-1": {"(ζ, 0, 0)": {"ζ = 0": [-13, -13, 0, 0, 0, 26, 54, 54, 55, 55, 82, 87, 138, 138, 138, 138, 223, 226, 252, 252, 253, 253, 258, 258, 259, 304, 312, 319, 319, 333], "ζ = 1/12*": [-14, 16, 21, 23, 34, 37, 55, 56, 63, 66, 79, 84, 139, 139, 145, 145, 219, 221, 252, 252, 259, 259, 259, 261, 278, 301, 310, 316, 317, 321], "ζ = 1/4*": [35, 47, 51, 53, 63, 64, 64, 72, 88, 91, 92, 95, 144, 144, 177, 178, 192, 193, 250, 250, 261, 261, 277, 279, 284, 288, 290, 295, 310, 314], "ζ = 1/2": [63, 64, 65, 68, 73, 74, 83, 89, 90, 94, 96, 102, 153, 153, 160, 161, 213, 214, 250, 251, 258, 260, 260, 261, 275, 277, 298, 303, 303, 307]}, "(ζ, ζ, 0)": {"ζ = 0": [-13, -13, 0, 0, 0, 26, 54, 54, 55, 55, 82, 87, 138, 138, 138, 138, 223, 226, 252, 252, 253, 253, 258, 258, 259, 304, 312, 319, 319, 333], "ζ = 1/24*": [-14, 13, 19, 23, 29, 32, 55, 56, 61, 64, 79, 84, 139, 139, 143, 143, 220, 222, 252, 253, 256, 257, 260, 261, 274, 302, 311, 316, 317, 323], "ζ = 1/3*": [60, 60, 67, 67, 85, 85, 91, 91, 95, 96, 100, 101, 146, 146, 189, 189, 190, 190, 262, 262, 265, 265, 275, 276, 281, 282, 282, 283, 284, 284], "ζ = 1/2": [63, 64, 65, 68, 73, 74, 83, 89, 90, 94, 96, 102, 153, 153, 160, 161, 213, 214, 250, 251, 258, 260, 260, 261, 275, 277, 298, 303, 303, 307]}, "(0, 0, ζ)": {"ζ = 0": [-13, -13, 0, 0, 0, 26, 54, 54, 55, 55, 82, 87, 138, 138, 138, 138, 225, 226, 252, 252, 253, 253, 258, 258, 259, 259, 319, 319, 333, 333], "ζ = 1/4*": [-12, -12, -5, -5, 9, 24, 54, 54, 55, 55, 83, 86, 138, 138, 138, 138, 225, 225, 253, 253, 253, 253, 258, 258, 258, 258, 319, 319, 333, 333], "ζ = 1/2": [-10, -10, -10, -10, 18, 18, 54, 54, 54, 54, 85, 85, 138, 138, 138, 138, 225, 225, 253, 253, 253, 253, 258, 258, 258, 258, 319, 319, 333, 333]}}, "density_of_states": {"bin_width_cm-1": 20, "percent_of_modes": [1, 2, 6, 14, 16, 1, 0, 7, 5, 4, 3, 0, 10, 14, 11, 6, 0], "percent_imaginary": 0.2}, "mean_frequency_cm-1": null, "zero_point_energy_meV_per_atom": null, "vibrational_entropy_J_per_K_mol_atoms": null, "isochoric_heat_capacity_J_per_K_mol_atoms": null}, "structure": {"cell": {"a": 3.918, "c": 21.569}, "sites": [["Ca", "2a", 0, 0, 0], ["Sn", "4f", "1/3", "2/3", 0.1502], ["P", "4f", "1/3", "2/3", 0.5846]], "relaxed_in": "r²SCAN+rVV10", "starting_structure": "a calculated one, made by putting other elements into a structure from the Materials Project or the Crystallography Open Database and relaxing it with the learned potential PET-OMat"}, "ground_state": {"method": "r²SCAN+rVV10", "program": "our DFT code", "energy_above_hull_meV_per_atom": 58, "magnetic_order": "none"}, "notes_on_the_results": {"notes": ["There are imaginary modes at 2 of the 4 wavevectors that were calculated. The lowest calculated mode is 13i cm⁻¹ at Γ. It has 70% of its kinetic energy on Sn, 18% on P and 12% on Ca, and moves the atoms mostly perpendicular to c. So the crystal would probably distort at 0 K, unless zero-point motion prevents it. Heat can make such a structure stable, which harmonic phonons can't show.", "The optical frequencies at Γ are without the shift of the longitudinal modes, which takes none above the highest.", "The sums over the modes don't count as values, since they need every mode to be real. With every imaginary mode, which is 0.2% of all, taken as a real one of the same size, the sums over the zone give a mean frequency of 175 cm⁻¹, a zero-point energy of 32.6 meV per atom, and at 298 K an entropy of 34.8 and a heat capacity of 23.2 J/(K·mol of atoms). The lowest gap in the spectrum runs from 104 to 138 cm⁻¹.", "The remaining notes are on the crystal's structure and ground state.", "The crystal lies 58 meV per atom above another structure of this formula, one from Alexandria in space group R-3m.", "At its size, the gap in r²SCAN+rVV10 is typically 20 to 40% too narrow, by our tests, and can be under half the real one."]}, "run_times": {"this_property": ["Our DFT code, r²SCAN+rVV10 single point (10 atoms, 216 k-points): 20 s on 4 vCPUs (AMD EPYC).", "Our DFT code, r²SCAN+rVV10 single point, 20 runs: from 14 s (10 atoms, 216 k-points) to 36 s (20 atoms, 108 k-points) on 16 vCPUs (AMD EPYC), summing to 8.8 min.", "Our DFT code, r²SCAN DFPT permittivity and Born charges with their ground state (10 atoms, 128 k-points, 200-point k-mesh for the field's response in a reduced basis, 1,296-point k-mesh for the sum of the electric susceptibility): 37 s on one H100 GPU.", "phonopy, phonon spectrum and thermal properties from given force constants (10 atoms): 2 s on 4 vCPUs (AMD EPYC).", "phonopy, phonon density of states from given force constants (10 atoms): 2 s on 4 vCPUs (AMD EPYC).", "phonopy, phonon dispersion from given force constants (10 atoms): 1 s on 4 vCPUs (AMD EPYC).", "Together these used 2.4 vCPU-hours and 37 s of an H100."]}}